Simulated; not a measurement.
{"formula": "Sr2LaGa4", "space_group": "Immm", "property": "Bader charges", "method": {"name": "r²SCAN, with Bader's analysis of the density", "program": "our DFT code", "known_error": "In our tests on over 100 crystals, our DFT code's and VASP's mean charges of an element differed by 0.01 e in the median, and by about 0.3 e at most, in perchlorates, where our DFT code's match a calculation with all the electrons."}, "notes": ["Sites are numbered by element in the order of the structure's list, and are given only where an element's atoms differ by 0.05 e or more.", "A Bader charge is not an oxidation state: in a salt it's usually smaller, and in an alloy it also counts how the atoms share the space.", "Our own script averages the atoms' charges, and gives any maximum of the density on a bond between two like atoms of a non-metal or metalloid to those atoms.", "Electrons between the atoms, as in an electride, count as an atom's unless the density has a maximum there."], "structure": {"cell": {"a": 4.341, "b": 4.585, "c": 19.645}, "sites": [["Sr", "4i", 0, 0, 0.1826], ["La", "2b", 0, 0.5, 0.5], ["Ga", "4i", 0, 0, 0.3696], ["Ga", "4j", 0.5, 0, 0.4372]], "relaxed_in": "r²SCAN", "starting_structure": "a calculated one from the Alexandria database"}, "values": {"mean_charges_e": {"Sr": 1.3, "La": 1.48, "Ga": -1.02}, "charges_of_unlike_sites_e": {"Ga1": -1.25, "Ga2": -0.79}, "mean_basin_volumes_Å3": {"Sr": 23.0, "La": 25.2, "Ga": 31.1}}, "ground_state": {"method": "r²SCAN", "program": "our DFT code", "energy_above_hull_meV_per_atom": 15, "magnetic_order": "none"}, "run_times": {"this_property": ["Our DFT code, r²SCAN single point with Bader charges (7 atoms, 512 k-points): 31 s on 4 vCPUs (AMD EPYC)."]}}